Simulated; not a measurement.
{"formula": "Cs2ZnGe3S8", "space_group": "P2_1/c", "property": "relaxed structure and ground state", "method": {"name": "rev-vdW-DF2", "program": "VASP 6.6.1", "in_general": "The crystal is relaxed with density functional theory in VASP, a plane-wave PAW code, using rev-vdW-DF2, a nonlocal van der Waals functional, with spin. DFT starts from a learned potential's guess (PET-MAD or PET-OMat) where that lies near the starting structure, and from the starting structure too where the guess goes far. A few collinear magnetic orders are tried wherever a moment survives, and the relaxation keeps the starting symmetry unless such an order lowers it. All this is at 0 K, for perfectly ordered crystals, without zero-point energy, spin–orbit coupling or a Hubbard U. VASP gives the energies, forces and stresses, and our own optimiser moves the atoms and the cell, with the stress corrected for the finite cutoff."}, "values": {"volume_Å3_per_atom": 27.28, "density_g_per_cm3": 3.5, "formation_energy_eV_per_atom": -0.769, "band_gap_eV": 1.92, "least_direct_gap_eV": 1.96, "magnetic_order": "none"}, "structure": {"cell": {"a": 7.279, "b": 17.046, "c": 14.992, "beta": 124.78}, "sites": [["Cs", "4e", 0.1636, 0.0573, 0.3874], ["Cs", "4e", 0.2101, 0.6527, 0.4401], ["Zn", "4e", 0.2032, 0.1471, 0.7391], ["Ge", "4e", 0.3047, 0.648, 0.7691], ["Ge", "4e", 0.4653, 0.0207, 0.1939], ["Ge", "4e", 0.4719, 0.6833, 0.2055], ["S", "4e", 0.1897, 0.646, 0.8768], ["S", "4e", 0.1534, 0.5444, 0.6481], ["S", "4e", 0.1545, 0.7479, 0.1507], ["S", "4e", 0.3276, 0.0345, 0.851], ["S", "4e", 0.3188, 0.2354, 0.3402], ["S", "4e", 0.3512, 0.1421, 0.1187], ["S", "4e", 0.3521, 0.5613, 0.1297], ["S", "4e", 0.3275, 0.1501, 0.6262]], "relaxed_in": "rev-vdW-DF2", "starting_structure": "a calculated one from the Open Quantum Materials Database", "before_relaxation": {"space_group": "P2_1/c", "cell": {"a": 7.311, "b": 17.079, "c": 14.728, "beta": 116.02}, "sites": [["Cs", "4e", 0.1329, 0.0613, 0.3893], ["Cs", "4e", 0.2206, 0.6509, 0.4546], ["Zn", "4e", 0.2406, 0.1464, 0.743], ["Ge", "4e", 0.2767, 0.6491, 0.7772], ["Ge", "4e", 0.4628, 0.0204, 0.2021], ["Ge", "4e", 0.4766, 0.6847, 0.2061], ["S", "4e", 0.1095, 0.6475, 0.8701], ["S", "4e", 0.1696, 0.5441, 0.6673], ["S", "4e", 0.1764, 0.7418, 0.175], ["S", "4e", 0.3317, 0.0344, 0.8494], ["S", "4e", 0.3411, 0.2457, 0.3546], ["S", "4e", 0.3617, 0.1408, 0.1315], ["S", "4e", 0.3883, 0.5632, 0.1346], ["S", "4e", 0.3928, 0.149, 0.6312]]}}, "notes_on_the_results": {"notes": ["Relaxed Cs₂ZnGe₃S₈: space group P2_1/c, 56 atoms in the primitive cell, 27.28 Å³ per atom, 3.50 g/cm³", "Neighbours: Cs1 has 10 S at 3.45 to 4.24 Å, 1 Zn at 4.13 Å and 3 Ge (2 at 4.22 and 1 at 4.30 Å) [1 more S at 4.95 Å]. Cs2 has 10 S at 3.54 to 4.01 Å [1 more S at 4.43 Å]. Zn has 4 S (1 at 2.33, 1 at 2.35 and 2 at 2.36 Å) [ZnS₄ tetrahedron, angles 106 to 112°]. Ge1, Ge2 and Ge3 have 4 S at 2.18 to 2.31 Å [GeS₄ tetrahedron, angles 96 to 117°]. S1 has 1 Ge at 2.20 Å, 1 Zn at 2.35 Å (Ge–S–Zn 106°) and 3 Cs (1 at 3.48, 1 at 3.54 and 1 at 4.24 Å). S2 and S7 have 2 Ge at 2.25 to 2.31 Å (84 to 101° apart) and 3 Cs at 3.61 to 4.01 Å. S3 and S6 have 2 Ge at 2.25 to 2.30 Å (84 to 99° apart) and 2 Cs at 3.66 to 3.84 Å. S4 and S5 have 1 Ge at 2.18 Å, 1 Zn at 2.36 Å (Ge–S–Zn 101 to 102°) and 3 Cs at 3.45 to 4.00 Å. S8 has 1 Ge at 2.20 Å, 1 Zn at 2.33 Å (Ge–S–Zn 107°) and 1 Cs at 3.45 Å. The shortest Ge–Ge distance is 3.06 Å and Zn–Ge 3.50 Å.", "DFT ends in this structure both from the starting structure and from a learned potential's guess.", "Formation energy: −0.769 eV per atom, from bcc Cs (space group Im-3m), hcp Zn (space group P6_3/mmc), Ge (space group Fd-3m) and orthorhombic S₈ (space group Fddd).", "Magnetism: no moments survive from a start with parallel spins.", "Band gap (rev-vdW-DF2): 1.92 eV, indirect, from a point near k = (0.45, 0, −0.66) to Γ. The least direct gap is 1.96 eV, at Γ. Here k is in the reciprocal axes of the conventional cell."]}, "run_times": {"this_calculation": ["The learned potential PET-MAD, first guess at the structure, which DFT may not use (56 atoms): 15 s on 4 vCPUs (Intel Xeon).", "VASP, rev-vdW-DF2 single point, 3 runs (56 atoms): from 7.0 min (4 k-points, spin-polarised, light settings) to 19 min (20 k-points) on 32 vCPUs (Intel Xeon), summing to 34 min.", "The learned potential PET-OMat, finite-difference Hessian to precondition DFT's relaxation, 3 runs (56 atoms): 18 to 29 s each on 4 vCPUs, summing to 66 s.", "VASP, rev-vdW-DF2 relaxation, 3 runs (56 atoms): from 16 min (4 k-points, 3 steps) to 41 min (3 k-points, 14 steps) on 32 vCPUs, summing to 90 min.", "VASP, rev-vdW-DF2 single point with band energies (56 atoms, 8 k-points, bands at 73 k-points): 75 min on 32 vCPUs (Intel Xeon).", "Together these used 106 vCPU-hours."]}}